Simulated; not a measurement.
{"series": "on bare Al(111): first HL dissociates at a bond to H; and in this step the two parts join again and leave", "what_changes": "the ligand L", "about": "These values are gathered from the members' own records, and the series may have further members that aren't given here. A pair of members is compared in the methods that have both. The methods disagree on it if two put it in opposite orders, each by more than any stated margin, and it's otherwise too close to tell if one is within that margin. Signs are counted likewise. A percentage is null where the mean size is within the margin. Agreement between methods doesn't show that they're right.", "quantities": [{"quantity": "the barrier from the lowest earlier minimum on the surface to the saddle, in eV", "methods_and_checks": ["Plane-wave PAW DFT on slabs in the DFT code, with no zero-point terms. A learned potential proposed the structures, r²SCAN+rVV10 converged them, and any other method is a single point on those. Too few measurements were found to check this sort of step. Against the barrier to H₂'s desorption from Cu(111), derived from experiments, r²SCAN+rVV10 was 0.10 eV too high (11% of its size). On the same structures the error was 0.01 eV (1%) in rev-vdW-DF2, 0.01 eV (1%) in RPBE. RPBE has no dispersion term, so can put a state that dispersion binds, as it does a large adsorbed molecule, far too high. The methods' agreement is therefore also counted without it."], "members": [{"member": "Br", "r²SCAN+rVV10": 1.14, "rev-vdW-DF2": 1.1, "RPBE": 1.02}, {"member": "Cl", "r²SCAN+rVV10": 1.22, "rev-vdW-DF2": 1.16, "RPBE": 1.09}, {"member": "Cp", "r²SCAN+rVV10": 0.72, "rev-vdW-DF2": 0.65, "RPBE": 0.65}, {"member": "Et", "r²SCAN+rVV10": 0.88, "rev-vdW-DF2": 0.89, "RPBE": 0.86}, {"member": "F", "r²SCAN+rVV10": 1.34, "rev-vdW-DF2": 1.3, "RPBE": 1.23}, {"member": "Me", "r²SCAN+rVV10": 0.97, "rev-vdW-DF2": 0.99, "RPBE": 0.95}, {"member": "OMe", "r²SCAN+rVV10": 1.14, "rev-vdW-DF2": 1.07, "RPBE": 0.84}], "agreement": {"margin": 0.03, "all methods but RPBE": {"on_each_member's_sign": {"agree": 7, "disagree": 0}, "on_each_pair's_order": {"agree": 20, "disagree": 0, "too_close_to_tell": 1}}, "all methods": {"on_each_member's_sign": {"agree": 7, "disagree": 0}, "on_each_pair's_order": {"agree": 18, "disagree": 1, "too_close_to_tell": 2}}, "rev-vdW-DF2 against r²SCAN+rVV10": {"on_each_member's_sign": {"agree": 7, "disagree": 0}, "on_each_pair's_order": {"agree": 20, "disagree": 0, "too_close_to_tell": 1}, "mean_difference": -0.0357, "mean_absolute_difference_as_percent_of_the_mean_size": 4.2, "mean_absolute_difference_in_changes_between_members_as_percent_of_their_mean_size": 16.6}, "RPBE against r²SCAN+rVV10": {"on_each_member's_sign": {"agree": 7, "disagree": 0}, "on_each_pair's_order": {"agree": 18, "disagree": 1, "too_close_to_tell": 2}, "mean_difference": -0.11, "mean_absolute_difference_as_percent_of_the_mean_size": 10.4, "mean_absolute_difference_in_changes_between_members_as_percent_of_their_mean_size": 41.0}}}, {"quantity": "the largest rise on the whole way from the reactants to the products, any desorption included, in eV", "methods_and_checks": ["Plane-wave PAW DFT on slabs in the DFT code, with no zero-point terms. A learned potential proposed the structures, r²SCAN+rVV10 converged them, and any other method is a single point on those. Too few measurements were found to check this sort of step. Against the barrier to H₂'s desorption from Cu(111), derived from experiments, r²SCAN+rVV10 was 0.10 eV too high (11% of its size). On the same structures the error was 0.01 eV (1%) in rev-vdW-DF2, 0.01 eV (1%) in RPBE. RPBE has no dispersion term, so can put a state that dispersion binds, as it does a large adsorbed molecule, far too high. The methods' agreement is therefore also counted without it."], "members": [{"member": "Br", "r²SCAN+rVV10": 1.25, "rev-vdW-DF2": 1.24, "RPBE": 1.02}, {"member": "Cl", "r²SCAN+rVV10": 1.22, "rev-vdW-DF2": 1.16, "RPBE": 1.09}, {"member": "Cp", "r²SCAN+rVV10": 0.72, "rev-vdW-DF2": 0.76, "RPBE": 0.65}, {"member": "Et", "r²SCAN+rVV10": 0.88, "rev-vdW-DF2": 0.89, "RPBE": 0.86}, {"member": "F", "r²SCAN+rVV10": 1.34, "rev-vdW-DF2": 1.3, "RPBE": 1.23}, {"member": "Me", "r²SCAN+rVV10": 0.97, "rev-vdW-DF2": 0.99, "RPBE": 0.95}, {"member": "OMe", "r²SCAN+rVV10": 1.14, "rev-vdW-DF2": 1.07, "RPBE": 0.84}], "agreement": {"margin": 0.03, "all methods but RPBE": {"on_each_member's_sign": {"agree": 7, "disagree": 0}, "on_each_pair's_order": {"agree": 20, "disagree": 0, "too_close_to_tell": 1}}, "all methods": {"on_each_member's_sign": {"agree": 7, "disagree": 0}, "on_each_pair's_order": {"agree": 18, "disagree": 2, "too_close_to_tell": 1}}, "rev-vdW-DF2 against r²SCAN+rVV10": {"on_each_member's_sign": {"agree": 7, "disagree": 0}, "on_each_pair's_order": {"agree": 20, "disagree": 0, "too_close_to_tell": 1}, "mean_difference": -0.0157, "mean_absolute_difference_as_percent_of_the_mean_size": 3.3, "mean_absolute_difference_in_changes_between_members_as_percent_of_their_mean_size": 18.9}, "RPBE against r²SCAN+rVV10": {"on_each_member's_sign": {"agree": 7, "disagree": 0}, "on_each_pair's_order": {"agree": 18, "disagree": 1, "too_close_to_tell": 2}, "mean_difference": -0.126, "mean_absolute_difference_as_percent_of_the_mean_size": 11.7, "mean_absolute_difference_in_changes_between_members_as_percent_of_their_mean_size": 46.3}}}, {"quantity": "the reaction energy, in eV", "methods_and_checks": ["Plane-wave PAW DFT on slabs in the DFT code, with no zero-point terms. A learned potential proposed the structures, r²SCAN+rVV10 converged them, and any other method is a single point on those. Too few measurements were found to check this sort of step. Against the barrier to H₂'s desorption from Cu(111), derived from experiments, r²SCAN+rVV10 was 0.10 eV too high (11% of its size). On the same structures the error was 0.01 eV (1%) in rev-vdW-DF2, 0.01 eV (1%) in RPBE. RPBE has no dispersion term, so can put a state that dispersion binds, as it does a large adsorbed molecule, far too high. The methods' agreement is therefore also counted without it."], "members": [{"member": "Br", "r²SCAN+rVV10": 1.22, "rev-vdW-DF2": 1.24, "RPBE": 0.8}, {"member": "Cl", "r²SCAN+rVV10": 1.16, "rev-vdW-DF2": 1.14, "RPBE": 0.7}, {"member": "Cp", "r²SCAN+rVV10": 0.4, "rev-vdW-DF2": 0.45, "RPBE": -0.57}, {"member": "Et", "r²SCAN+rVV10": -0.7, "rev-vdW-DF2": -0.63, "RPBE": -1.24}, {"member": "F", "r²SCAN+rVV10": 1.27, "rev-vdW-DF2": 1.21, "RPBE": 0.83}, {"member": "Me", "r²SCAN+rVV10": -0.73, "rev-vdW-DF2": -0.66, "RPBE": -1.12}, {"member": "OMe", "r²SCAN+rVV10": 1.05, "rev-vdW-DF2": 1.0, "RPBE": 0.18}], "agreement": {"margin": 0.03, "all methods but RPBE": {"on_each_member's_sign": {"agree": 7, "disagree": 0}, "on_each_pair's_order": {"agree": 19, "disagree": 0, "too_close_to_tell": 2}}, "all methods": {"on_each_member's_sign": {"agree": 6, "disagree": 1}, "on_each_pair's_order": {"agree": 19, "disagree": 0, "too_close_to_tell": 2}}, "rev-vdW-DF2 against r²SCAN+rVV10": {"on_each_member's_sign": {"agree": 7, "disagree": 0}, "on_each_pair's_order": {"agree": 19, "disagree": 0, "too_close_to_tell": 2}, "mean_difference": 0.0114, "mean_absolute_difference_as_percent_of_the_mean_size": 5.2, "mean_absolute_difference_in_changes_between_members_as_percent_of_their_mean_size": 6.6}, "RPBE against r²SCAN+rVV10": {"on_each_member's_sign": {"agree": 6, "disagree": 1}, "on_each_pair's_order": {"agree": 19, "disagree": 0, "too_close_to_tell": 2}, "mean_difference": -0.584, "mean_absolute_difference_as_percent_of_the_mean_size": 62.6, "mean_absolute_difference_in_changes_between_members_as_percent_of_their_mean_size": 25.8}}}]}